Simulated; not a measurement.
{"formula": "HfVTe4", "space_group": "P2/m", "property": "orbital make-up of the electronic states", "method": {"name": "r²SCAN+rVV10, with Löwdin's projections of the states", "program": "our DFT code", "known_error": "In our tests on 61 crystals, our DFT code and VASP agreed within 0.05 eV on a centre and 1 point on a share nine times in ten, but another choice of orbitals often changes a share by 10 to 60% of itself, and typically moves a centre by 0.1 eV, or by 0.3 for an early metal's d and 0.7 for a metal's p."}, "notes": ["Our DFT code projects the states on free atoms' orbitals, made orthogonal by Löwdin's method, and our own script averages over energy, so counts and shares are approximate.", "A shell's centre is the mean energy of the middle 80% of its filled states, over all its element's atoms, and its marks are the means around their 10% and 90% points. Its count includes its share of the bonds, so a formally empty shell has one too.", "Energies are from the Fermi level, and states are counted down to −17 eV. A shell may have gaps between its marks, so its centre is a mean and needn't be a level. Weight in a distant band can pull a mark far out, and the centre too.", "Densities of states are of both spins, and are converged to about 5%, except beside narrow peaks and in dips. Those at the Fermi level are averaged over about 0.1 eV, so beside a steep edge they take in its tail.", "The rest of the states lies in shells that aren't named, such as most elements' outer s, or in no orbital, as between the atoms. Most metals' empty p shells aren't projected on, so their neighbours' counts and shares take in part of that weight.", "These states are calculated without spin–orbit coupling, which would split Hf 5d and Te 5p.", "The remaining notes are on the crystal's structure and ground state.", "r²SCAN+rVV10 can give a metal moments that are too large, or that the real one lacks, and can choose the wrong order."], "structure": {"cell": {"a": 6.67, "b": 3.813, "c": 6.641, "beta": 90.1}, "sites": [["Hf", "1a", 0, 0, 0], ["V", "1e", 0.5, 0.5, 0], ["Te", "2m", 0.3444, 0, 0.7459], ["Te", "2n", 0.1754, 0.5, 0.2656]], "relaxed_in": "r²SCAN+rVV10", "starting_structure": "a calculated one, made by putting other elements into a structure from the Materials Project or the Crystallography Open Database and relaxing it with the learned potential PET-OMat"}, "values": {"filled_shells": {"Hf 5d": {"electrons_per_atom": 2.9, "centre_eV": null, "lower_mark_eV": null, "upper_mark_eV": -1.0}, "V 3d": {"electrons_per_atom": 3.8, "centre_eV": -1.59, "lower_mark_eV": -3.8, "upper_mark_eV": -0.3}, "Te 5s": {"electrons_per_atom": 1.8, "centre_eV": -10.98, "lower_mark_eV": -11.8, "upper_mark_eV": -7.9}, "Te 5p": {"electrons_per_atom": 4.3, "centre_eV": -2.59, "lower_mark_eV": -4.4, "upper_mark_eV": -0.9}}, "states_at_the_fermi_level_per_eV_per_atom": 0.34, "mean_states_per_eV_per_atom_in_ranges_from_the_fermi_level": {"−1.5 to 0 eV": 0.71, "−0.3 to 0 eV": 0.41, "0 to 0.3 eV": 0.35, "0 to 1.5 eV": 0.37}, "shares_at_the_fermi_level_percent": {"Te 5p": 53, "V 3d": 37, "Hf 5d": 7, "Te 5s": 1, "the rest": 2}, "states_at_the_fermi_level_per_eV_per_atom_of_its_element": {"Hf 5d": 0.14, "V 3d": 0.76, "Te 5s": 0.007, "Te 5p": 0.27}}, "ground_state": {"method": "r²SCAN+rVV10", "program": "our DFT code", "energy_above_hull_meV_per_atom": 66, "magnetic_order": "ferromagnetic"}, "notes_on_the_results": {"notes": ["Part of Hf 5d lies far down, among the s bands, which pull its lower mark down to −8.8 eV, and can pull its centre too, which comes out at −2.92 eV, so neither is given as a value.", "Within 1.5 eV of the Fermi level the density of states, per eV and atom and averaged over about 0.1 eV, is highest (1.15) at the lower end of that range. Within 1.5 eV of the Fermi level it is lowest (0.19) at +0.80 eV."]}, "run_times": {"this_property": ["Our DFT code, r²SCAN+rVV10 single point with density of states (6 atoms, 324 k-points, 1,700-point k-mesh for the density of states, spin-polarised): 68 s on 16 vCPUs (AMD EPYC)."]}}